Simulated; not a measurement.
{"reaction": "[Mg(H₂O)₆]²⁺ + C₂H₆O₇P₂²⁻ ⇌ [Mg(C₂H₆O₇P₂)(H₂O)₄] + 2 H₂O", "what": "Binding of C₂H₆O₇P₂²⁻, to give Mg(II) with 1 × 1-hydroxyethane-1,1-diphosphonate, at a net charge of 0", "ligand": {"name": "1-hydroxyethane-1,1-diphosphonate", "as_a_neutral_molecule": "C₂H₈O₇P₂", "SMILES_without_its_movable_protons,_and_with_its_donors_numbered": "[O-:1]P([O-:2])(=[O:3])C(C)([O-:7])P([O-:4])([O-:5])=[O:6]"}, "about": "An equilibrium in water at 25 °C and infinite dilution, of the sort that decides what wet etches, cleans and polishes dissolve and keep in solution. A complex here has one central atom, and is given in its lowest form found, with whatever number of bound waters that has. Ions and ligands are crossed to fill series, so many of these species would really precipitate, polymerise or react further, or form too slowly to be seen, and none of that is considered.", "series": ["Binding of C₂H₆O₇P₂²⁻, to give M(II) with 1 × 1-hydroxyethane-1,1-diphosphonate, at a net charge of 0", "Binding of L, with a charge of −2, to give Mg(II) with 1 × L, at a net charge of 0", "Binding of C₂H₆O₇P₂²⁻, to give Mg(II) with n × 1-hydroxyethane-1,1-diphosphonate, at a net charge of +2 − 2n"], "method": {"solvent": "There are two models of the water, both inside a continuum. The fuller one gives each solute 12 explicit outer waters, beyond any that are bound to its centre. The other has no outer waters. The continuum has no hydrogen bonds, and hydrates small or highly charged ions too weakly, so without outer waters a reaction that neutralises charge is often too favourable by many powers of ten.", "structures": "The learned potential OrbMol-v2, with a cheap continuum and corrections from DFT, searched the number of bound waters, the donors, the protons' places, the shape and the conformation. The lowest forms were then relaxed in B3LYP-D4 by PySCF, in C-PCM water with SMD's radii, with def2-SVP on H to F, def2-TZVP on heavier atoms (less the main groups' f functions), and diffuse functions on N, chalcogens and halogens. They were ranked by their free energy in ωB97M-V, the main method, less 8 kJ/mol for each bound water, which is our estimate of its gain from outer waters. The lowest was given outer waters, as were any close second and any likely form with one or two more bound waters, which may last only among outer ones. The lowest of those was then taken, by that method and the potential's vibrations, or by DFT's own where those were in doubt. It's used in every method. The model with no outer waters uses the form from which that cluster was begun, which needn't be its own lowest. Except under its clusters, a species is described below as it is with no outer waters.", "outer_waters": "The learned potential searched about 250 arrangements of the outer waters on that form, and B3LYP-D4 relaxed the whole of the likeliest cluster in which the solute keeps its protons and ligands. Its vibrations are from one-sided differences of DFT's forces, less the potential's estimate of their anharmonic error. A solute X has the chemical potential of X(H₂O)₁₂, less that of (H₂O)₁₂ at a twelfth of the liquid's concentration. One minimum so stands for the liquid's many arrangements. Bound waters may come off as it relaxes, which leaves more than 12 outer ones, and those further ones are subtracted at water's own chemical potential. The solute's conformation isn't searched again among the waters, so it may keep an inner hydrogen bond that they would really open. A free ligand, or an ion with only water's ligands, usually has the mean of two or three independent searches. Any CCSD(T) value with outer waters is ωB97M-V's, plus what CCSD(T) changes in the reaction without them, in which each proton is for this counted as H₃O⁺ less H₂O. There is none if a species has another form among the waters.", "free_energies": "All methods share the terms for nuclear motion: a rigid rotor with B3LYP-D4's unscaled harmonic vibrations, from differences of its forces, with Grimme's free-rotor entropy for modes under about 100 cm⁻¹. Small imaginary wavenumbers, which waters' nearly free turns often give, count as real. The terms include the spin's multiplicity and the symmetry number, which for a complex and its clusters is that of its donors on the nearest ideal polyhedron, halved if it's chiral and its ligand isn't. A linear complex has the whole molecule's, if that is larger. Other forms, conformers and orbital degeneracy aren't counted. Solutes are at 1 mol/L, and water is the pure liquid.", "open_forms": "Where one of the free ligand's lowest forms was closed by a hydrogen bond from an acidic OH, its open conformers were searched too, and the lowest was also given outer waters, unless it lay far higher.", "energies": "Final energies are single points by PySCF, in the def2-TZVPD basis with density fitting, in SMD's continuum of water at 25 °C, with SMD18's radii for Br and I and at least 2 Å for each metal. Elements past Kr have def2's scalar-relativistic core potentials, and there is no other relativity, no spin–orbit coupling and no counterpoise correction. The second continuum is C-PCM, with 1.2 times the van der Waals radii (1.32 Å for H, and at least 2.4 Å for metals) and no surface tensions. The values in a vacuum are on the same structures. There most ions with two or more negative charges don't bind their last electrons, which only the basis holds in.", "water": "With outer waters, a water molecule's chemical potential is the step from (H₂O)₁₂ to (H₂O)₁₃, by the means of about 16 searches of each. Without them, it's that of one molecule in the continuum, at 55.34 mol/L.", "properties": "Charges, spins and Wiberg's bond orders are of ωB97M-V's orbitals in SMD, in intrinsic atomic orbitals that are built on the free atoms' Hartree–Fock orbitals. The frontier levels are that calculation's too, where the lowest empty one is often a diffuse state, and the dipole is about the centre of mass.", "tests": "Of 464 species that were searched again with twice the starts, 13 came out over 14 kJ/mol lower with outer waters, which is 2.5 powers of ten in a constant, and 13 as much higher. The largest fall was 25 kJ/mol. Of 925 searches of outer waters on ions that had several, 1 ended over 25 kJ/mol above their middle one, or the lower of two. Such a stray is left out, but wouldn't be noticed in a complex with a ligand, which nearly always has only one. In 189 reactions with no outer waters, ωB97M-V/def2-QZVPPD was 2.9 kJ/mol from the main method on average (4.2% of their free energies' mean size). In 189 reactions with no outer waters, ωB97M-V by Psi4 was 0.9 kJ/mol from the main method on average (1.3% of their free energies' mean size).", "runs": "The runs below include those on rival forms, whose warnings needn't apply to the forms that are used."}, "results": [{"model": "with 12 outer waters", "equation": "[Mg(H₂O)₆]²⁺ + C₂H₆O₇P₂²⁻ ⇌ [Mg(C₂H₆O₇P₂)(H₂O)₄] + 2 H₂O", "known_error": "Against 553 binding constants that were measured, or follow from measured constants, ωB97M-V's values with 12 outer waters were 2.5 powers of ten off on average (50% of their mean size), with a mean error of +1.8. The other methods' average misses were: PBE0-D3(BJ) 3.3, r²SCAN-D4 2.9, CCSD(T) 2.5 (on 131). Between like-charged cases that differ only in the ion or the ligand, the 2741 changes were off by 67% of their measured mean size, and 92% of the 1754 of a power of ten or more had the right sign. Within one oxidation state, the 2708 changes were off by 67% of their measured mean size, and 92% of the 1736 of a power of ten or more had the right sign. The check of ωB97M-V, whose marks were 2 powers of ten, 50% and 85%, was missed. For the 172 with a ligand that we class, like this one, as binding by two donors, the mean error was +2.3, with a standard deviation of 1.8. For the 77 with this case's charges, the mean error was +2.1, with a standard deviation of 2.1. For the 8 with this ion, the mean error was +4.2, with a standard deviation of 4.9. For the 5 with this ligand, the mean error was +2.5, with a standard deviation of 1.8.", "scatter": "Independent searches of one solute's outer waters scatter by about 6 kJ/mol, which here is a standard deviation of about 1.3 in the value.", "log₁₀ K of binding": {"ωB97M-V": 6.4, "PBE0-D3(BJ)": 8.1, "r²SCAN-D4": 6.7}, "agreement": "The 3 methods agree in sign, and span 1.7, or 27% of ωB97M-V's value. They share the structures and the model of the water, whose errors aren't in that spread."}, {"model": "with no outer waters", "equation": "[Mg(H₂O)₆]²⁺ + C₂H₆O₇P₂²⁻ ⇌ [Mg(C₂H₆O₇P₂)(H₂O)₄] + 2 H₂O", "known_error": "Against 553 binding constants that were measured, or follow from measured constants, ωB97M-V's values with no outer waters were 9.3 powers of ten off on average (185% of their mean size), with a mean error of +9.3. The other methods' average misses were: PBE0-D3(BJ) 10.0, r²SCAN-D4 10.1, LC-ωPBE-D3(BJ) 10.4, CCSD(T) 9.1 (on 188). Between like-charged cases that differ only in the ion or the ligand, the 2741 changes were off by 121% of their measured mean size, and 93% of the 1754 of a power of ten or more had the right sign. Within one oxidation state, the 2708 changes were off by 120% of their measured mean size, and 93% of the 1736 of a power of ten or more had the right sign. The check of ωB97M-V, whose marks were 2 powers of ten, 50% and 85%, was missed. For the 172 with a ligand that we class, like this one, as binding by two donors, the mean error was +9.8, with a standard deviation of 4.6. For the 77 with this case's charges, the mean error was +10.2, with a standard deviation of 3.4. For the 8 with this ion, the mean error was +10.5, with a standard deviation of 6.7. For the 5 with this ligand, the mean error was +17.5, with a standard deviation of 4.3.", "log₁₀ K of binding": {"ωB97M-V": 12.3, "PBE0-D3(BJ)": 13.4, "r²SCAN-D4": 12.3, "LC-ωPBE-D3(BJ)": 13.7}, "agreement": "The 4 methods agree in sign, and span 1.4, or 11% of ωB97M-V's value. They share the structures and the model of the water, whose errors aren't in that spread.", "in_another_continuum": {"ωB97M-V in C-PCM": 19.0}}], "free_energy's_parts_kJ_per_mol": {"ωB97M-V energy in a vacuum": -1476.7, "ωB97M-V SMD solvation": 1398.9, "B3LYP-D4 nuclear motion, with spin and symmetry": 7.4, "total with no outer waters": -70.4, "ωB97M-V change to the model with outer waters": 33.6, "total with 12 outer waters": -36.8}, "species": [{"species": "[Mg(H₂O)₆]²⁺", "spin": "singlet", "coordination_number": 6, "shape": "octahedral", "bonds_to_the_centre": [{"donor": "H₂O", "B3LYP-D4_lengths_Å": [2.085, 2.085, 2.086, 2.086, 2.086, 2.086], "ωB97M-V_bond_orders": [0.09, 0.09, 0.09, 0.09, 0.09, 0.09]}], "ωB97M-V_charges_e": {"Mg": 1.67, "H₂O, on average": 0.06}, "most_positive_proton": {"on": "O", "ωB97M-V_charge_e": 0.436, "B3LYP-D4_bond_length_Å": 0.97}, "ωB97M-V_levels_eV": {"highest filled": -12.231, "lowest empty": 0.372}, "ωB97M-V_dipole_D": 0.16, "ωB97M-V_SMD_solvation_energy_kJ_per_mol": -878.1, "B3LYP-D4_zero_point_energy_kJ_per_mol": 380.1, "B3LYP-D4_symmetric_stretch_of_the_bonds_to_the_centre_cm⁻¹": 332, "symmetry_number": 24, "searched": {"relaxations by the learned potential": 264, "constitutions ranked by DFT": 9, "forms that DFT began to relax": 6}, "other_forms": [{"form": "[Mg(H₂O)₅]²⁺", "spin": "singlet", "shape": "trigonal bipyramidal", "donors": {"H₂O": 5}, "free_energy_above_it_with_no_outer_waters_kJ_per_mol": {"ωB97M-V": 18.7, "PBE0-D3(BJ)": 16.6, "r²SCAN-D4": 20.1, "LC-ωPBE-D3(BJ)": 15.7}}], "its_clusters_with_outer_waters": [{"hydrogen_bonds_given_to_the_outer_waters": 10, "hydrogen_bonds_taken_from_them": 3, "ωB97M-V_charge_on_them_e": 0.54, "B3LYP-D4_bonds_to_the_centre_Å": {"H₂O": [2.044, 2.091, 2.097, 2.108, 2.116, 2.134]}, "ωB97M-V_chemical_potential_less_that_with_no_outer_waters_kJ_per_mol": -10.9}, {"hydrogen_bonds_given_to_the_outer_waters": 11, "hydrogen_bonds_taken_from_them": 4, "ωB97M-V_charge_on_them_e": 0.52, "B3LYP-D4_bonds_to_the_centre_Å": {"H₂O": [2.077, 2.101, 2.101, 2.102, 2.118, 2.119]}, "ωB97M-V_chemical_potential_less_that_with_no_outer_waters_kJ_per_mol": -5.4}, {"hydrogen_bonds_given_to_the_outer_waters": 11, "hydrogen_bonds_taken_from_them": 4, "ωB97M-V_charge_on_them_e": 0.55, "B3LYP-D4_bonds_to_the_centre_Å": {"H₂O": [2.08, 2.086, 2.103, 2.107, 2.119, 2.124]}, "ωB97M-V_chemical_potential_less_that_with_no_outer_waters_kJ_per_mol": -5.2}]}, {"species": "C₂H₆O₇P₂²⁻", "spin": "singlet", "the_ligands'_movable_protons_are_on": {"phosphoryl O": 2, "alcohol O": 1}, "most_positive_proton": {"on": "O", "ωB97M-V_charge_e": 0.421, "B3LYP-D4_bond_length_Å": 0.972}, "ωB97M-V_most_negative_donor's_charge_e": -1.14, "ωB97M-V_levels_eV": {"highest filled": -9.209, "lowest empty": 0.97}, "ωB97M-V_dipole_D": 12.96, "ωB97M-V_SMD_solvation_energy_kJ_per_mol": -886.7, "B3LYP-D4_zero_point_energy_kJ_per_mol": 276.3, "symmetry_number": 1, "searched": {"relaxations by the learned potential": 528, "constitutions ranked by DFT": 3, "forms that DFT began to relax": 5}, "other_forms": [{"form": "C₂H₆O₇P₂²⁻", "spin": "singlet", "the_ligands'_movable_protons_are_on": {"phosphoryl O": 2, "alcohol O": 1}, "conformation": "closed by a hydrogen bond from an acidic OH to another of its oxygens", "free_energy_above_it_with_no_outer_waters_kJ_per_mol": {"ωB97M-V": -16.5, "PBE0-D3(BJ)": -21.4, "r²SCAN-D4": -20.1, "LC-ωPBE-D3(BJ)": -18.7}}], "forms_compared_with_outer_waters": {"about": "Each is from its own search, and as DFT left it. Their free energies are by ωB97M-V and the learned potential's vibrations, and are unsure by about 10 kJ/mol. ", "forms": [{"form": "C₂H₆O₇P₂²⁻", "spin": "singlet", "the_ligands'_movable_protons_are_on": {"phosphoryl O": 2, "alcohol O": 1}, "free_energy_kJ_per_mol": 0}, {"form": "C₂H₆O₇P₂²⁻", "spin": "singlet", "the_ligands'_movable_protons_are_on": {"phosphoryl O": 2, "alcohol O": 1}, "conformation": "closed by a hydrogen bond from an acidic OH to another of its oxygens", "free_energy_kJ_per_mol": 5}]}, "its_clusters_with_outer_waters": [{"hydrogen_bonds_given_to_the_outer_waters": 3, "hydrogen_bonds_taken_from_them": 12, "ωB97M-V_charge_on_them_e": -0.51, "ωB97M-V_chemical_potential_less_that_with_no_outer_waters_kJ_per_mol": -48.8}, {"hydrogen_bonds_given_to_the_outer_waters": 3, "hydrogen_bonds_taken_from_them": 10, "ωB97M-V_charge_on_them_e": -0.44, "ωB97M-V_chemical_potential_less_that_with_no_outer_waters_kJ_per_mol": -50.6}, {"hydrogen_bonds_given_to_the_outer_waters": 2, "hydrogen_bonds_taken_from_them": 11, "ωB97M-V_charge_on_them_e": -0.51, "ωB97M-V_chemical_potential_less_that_with_no_outer_waters_kJ_per_mol": -40.6}]}, {"species": "[Mg(C₂H₆O₇P₂)(H₂O)₄]", "spin": "singlet", "coordination_number": 6, "shape": "octahedral", "opposite_each_other": ["H₂O and H₂O", "H₂O and phosphoryl O of C₂H₆O₇P₂", "H₂O and phosphoryl O of C₂H₆O₇P₂"], "bonds_to_the_centre": [{"donor": "phosphoryl O of C₂H₆O₇P₂", "B3LYP-D4_lengths_Å": [2.022, 2.044], "ωB97M-V_bond_orders": [0.11, 0.11]}, {"donor": "H₂O", "B3LYP-D4_lengths_Å": [2.105, 2.109, 2.11, 2.114], "ωB97M-V_bond_orders": [0.09, 0.09, 0.09, 0.09]}], "ωB97M-V_charges_e": {"Mg": 1.65, "C₂H₆O₇P₂": -1.79, "H₂O, on average": 0.03}, "the_ligands'_movable_protons_are_on": {"phosphoryl O": 2, "alcohol O": 1}, "most_positive_proton": {"on": "O", "ωB97M-V_charge_e": 0.432, "B3LYP-D4_bond_length_Å": 0.97}, "ωB97M-V_levels_eV": {"highest filled": -9.772, "lowest empty": 0.474}, "ωB97M-V_dipole_D": 24.21, "ωB97M-V_SMD_solvation_energy_kJ_per_mol": -304.3, "B3LYP-D4_zero_point_energy_kJ_per_mol": 542.2, "symmetry_number": 2, "searched": {"relaxations by the learned potential": 924, "constitutions ranked by DFT": 88, "forms that DFT began to relax": 13}, "other_forms": [{"form": "[Mg(C₂H₆O₇P₂)(H₂O)₅]", "spin": "singlet", "shape": "octahedral", "donors": {"phosphoryl O of C₂H₆O₇P₂": 1, "H₂O": 5}, "the_ligands'_movable_protons_are_on": {"phosphoryl O": 2, "alcohol O": 1}, "free_energy_above_it_with_no_outer_waters_kJ_per_mol": {"ωB97M-V": 5.0, "PBE0-D3(BJ)": 1.6, "r²SCAN-D4": -1.2, "LC-ωPBE-D3(BJ)": 7.0}}, {"form": "[Mg(C₂H₆O₇P₂)(H₂O)₃]", "spin": "singlet", "shape": "octahedral", "donors": {"phosphoryl O of C₂H₆O₇P₂": 2, "alcohol OH of C₂H₆O₇P₂": 1, "H₂O": 3}, "the_ligands'_movable_protons_are_on": {"phosphoryl O": 2, "alcohol O, bound to the centre": 1}, "free_energy_above_it_with_no_outer_waters_kJ_per_mol": {"ωB97M-V": 5.9, "PBE0-D3(BJ)": 5.3, "r²SCAN-D4": 8.3, "LC-ωPBE-D3(BJ)": 2.0}}], "B3LYP-D4_harmonic_wavenumbers_cm⁻¹": "41 61 82 88 93 113 122 128 135 139 144 156 171 185 191 205 208 218 230 240 244 254 262 277 283 290 294 306 326 334 350 359 371 381 407 408 425 444 455 490 501 505 518 532 539 544 631 665 777 819 831 841 925 979 1051 1063 1087 1105 1138 1150 1190 1225 1306 1382 1436 1442 1576 1579 1580 1625 3041 3124 3148 3335 3417 3748 3751 3763 3766 3767 3811 3837 3841 3841", "B3LYP-D4_atoms_Å": "Mg 0.000 0.000 0.000; O 0.486 -1.257 -1.537; P 0.222 -1.060 -3.012; O -1.165 -1.321 -3.525; O 1.225 -2.005 -3.845; C 0.671 0.686 -3.460; C 0.764 0.878 -4.974; O 1.911 1.064 -2.829; P -0.624 1.789 -2.710; O -0.688 1.447 -1.235; O -0.410 3.222 -3.066; O -1.968 1.284 -3.437; H 1.596 0.279 -5.376; H -0.161 0.562 -5.474; H 0.948 1.937 -5.209; O -0.375 1.185 1.704; O 1.919 0.881 -0.096; O -1.967 -0.737 0.202; O 0.635 -1.519 1.312; H 2.084 0.976 -1.066; H -2.081 -1.680 0.399; H -0.935 0.844 2.419; H 1.019 -1.287 2.172; H 2.651 0.637 -3.292; H 1.194 -2.226 0.956; H 0.369 1.626 2.142; H -1.982 0.293 -3.492; H 2.660 0.360 0.248; H -2.550 -0.560 -0.554; H 2.111 -2.090 -3.453", "forms_compared_with_outer_waters": {"about": "Each is from its own search, and as DFT left it. Their free energies are by ωB97M-V and the learned potential's vibrations, and are unsure by about 10 kJ/mol. ", "forms": [{"form": "[Mg(C₂H₆O₇P₂)(H₂O)₄]", "spin": "singlet", "shape": "octahedral", "donors": {"phosphoryl O of C₂H₆O₇P₂": 2, "H₂O": 4}, "the_ligands'_movable_protons_are_on": {"phosphoryl O": 2, "alcohol O": 1}, "free_energy_kJ_per_mol": 0}, {"form": "[Mg(C₂H₆O₇P₂)(H₂O)₅]", "spin": "singlet", "shape": "octahedral", "donors": {"phosphoryl O of C₂H₆O₇P₂": 1, "H₂O": 5}, "the_ligands'_movable_protons_are_on": {"phosphoryl O": 2, "alcohol O": 1}, "free_energy_kJ_per_mol": 10}]}, "its_clusters_with_outer_waters": [{"hydrogen_bonds_given_to_the_outer_waters": 7, "hydrogen_bonds_taken_from_them": 9, "ωB97M-V_charge_on_them_e": -0.04, "B3LYP-D4_bonds_to_the_centre_Å": {"phosphoryl O of C₂H₆O₇P₂": [2.044, 2.095], "H₂O": [2.099, 2.1, 2.117, 2.127]}, "ωB97M-V_chemical_potential_less_that_with_no_outer_waters_kJ_per_mol": -38.3}], "the_first_cluster's_B3LYP-D4_atoms_Å": "Mg 0.000 0.000 0.000; O 0.004 -1.229 -1.697; P -0.296 -0.866 -3.150; O -1.747 -0.694 -3.515; O 0.334 -1.941 -4.116; C 0.517 0.753 -3.519; C 0.512 1.044 -5.023; O 1.862 0.686 -3.028; P -0.451 2.039 -2.587; O -0.584 1.588 -1.146; O 0.140 3.413 -2.782; O -1.885 2.025 -3.294; H 1.129 0.296 -5.541; H -0.503 1.013 -5.438; H 0.936 2.041 -5.214; O 0.313 1.110 1.754; O 2.042 0.461 -0.377; O -1.994 -0.313 0.578; O 0.454 -1.725 1.140; H 2.090 0.531 -1.366; H -2.176 -1.225 0.851; H -0.492 1.440 2.208; H 0.928 -1.561 1.970; H 2.326 1.545 -3.208; H 0.963 -2.419 0.676; H 0.919 1.874 1.629; H -2.184 1.086 -3.410; H 2.244 1.364 -0.035; H -2.755 -0.062 -0.024; H 1.246 -2.335 -3.897; O 2.847 3.217 -3.273; H 3.357 3.427 -2.476; H 1.924 3.489 -3.063; O 2.146 2.924 0.815; H 2.879 3.360 1.274; H 1.607 3.644 0.386; O -2.262 1.621 2.574; H -2.669 1.407 3.427; H -2.380 0.831 2.001; O -3.700 -2.123 -2.297; H -3.147 -2.653 -1.681; H -3.017 -1.656 -2.840; O -4.051 0.238 -1.003; H -4.876 0.285 -0.498; H -4.070 -0.642 -1.465; O 0.503 4.717 -0.350; H 0.415 4.333 -1.253; H -0.335 4.444 0.085; O 2.600 -3.097 -3.609; H 3.364 -2.513 -3.735; H 2.519 -3.211 -2.629; O -1.903 3.469 0.438; H -1.513 2.754 -0.113; H -2.095 3.027 1.287; O 1.947 -3.076 -0.947; H 2.702 -2.550 -0.587; H 1.304 -2.411 -1.282; O -1.646 -3.386 -0.833; H -1.618 -3.419 0.135; H -1.032 -2.659 -1.075; O -0.198 4.781 -5.158; H -0.086 4.275 -4.320; H -0.074 4.118 -5.854; O 3.931 -1.453 0.090; H 3.307 -0.690 0.022; H 4.051 -1.600 1.040"}], "run_times": ["a search by a learned potential (OrbMol-v2, with a cheap continuum), with single points by B3LYP-D4 in C-PCM water in PySCF, 2 runs (3 to 22 atoms): 18 to 225 s each on 8 vCPUs (AMD EPYC).", "relaxation of the likeliest forms by B3LYP-D4 in C-PCM water, in PySCF, 4 runs (16 to 19 atoms): 117 to 377 s each on 8 vCPUs (AMD EPYC).", "a search by a learned potential (OrbMol-v2, with a cheap continuum), with single points and forces by B3LYP-D4 in C-PCM water in PySCF (22 atoms): 144 s on 8 vCPUs (Intel Xeon).", "relaxation of the likeliest forms by B3LYP-D4 in C-PCM water, in PySCF (3 atoms): 17 s on 4 vCPUs (AMD EPYC).", "vibrations by B3LYP-D4 in C-PCM water, in PySCF (3 atoms): 5 s on 4 vCPUs (AMD EPYC).", "def2-TZVPD single points in PySCF, in four functionals in SMD water, and in ωB97M-V also in C-PCM and a vacuum, 10 runs (3 to 19 atoms): 11 to 517 s each on 4 vCPUs (AMD EPYC).", "vibrations by B3LYP-D4 in C-PCM water, in PySCF, 5 runs (16 to 27 atoms): 158 to 1,331 s each on 16 vCPUs (AMD EPYC, Intel Xeon).", "a search of outer waters by a learned potential (OrbMol-v2, with a cheap continuum), 11 runs (53 to 69 atoms): 618 to 1,707 s each on 32 vCPUs (AMD EPYC, Intel Xeon).", "relaxation with outer waters by B3LYP-D4 in C-PCM water, in PySCF, 9 runs (53 to 55 atoms): 471 to 1,436 s each on 16 vCPUs (AMD EPYC, Intel Xeon).", "vibrations with outer waters by B3LYP-D4 in C-PCM water, in PySCF, 17 runs (53 to 66 atoms): 1,605 to 4,027 s each on 32 vCPUs (AMD EPYC, Intel Xeon).", "def2-TZVPD single points in PySCF, in three functionals in SMD water, 3 runs (55 atoms): 853 to 1,024 s each on 16 vCPUs (AMD EPYC, Intel Xeon).", "a search by a learned potential (OrbMol-v2, with a cheap continuum), with single points by B3LYP-D4 in C-PCM water in PySCF, 2 runs (17 to 33 atoms): 123 to 777 s each on 16 vCPUs (AMD EPYC).", "a search by a learned potential (OrbMol-v2, with a cheap continuum), with single points and forces by B3LYP-D4 in C-PCM water in PySCF, 3 runs (17 to 33 atoms): 117 to 1,853 s each on 16 vCPUs (AMD EPYC, Intel Xeon).", "def2-TZVPD single points in PySCF, in three functionals in SMD water, 7 runs (53 to 66 atoms): 619 to 1,464 s each on 32 vCPUs (AMD EPYC, Intel Xeon).", "relaxation of the likeliest forms by B3LYP-D4 in C-PCM water, in PySCF, 3 runs (33 atoms): 219 to 1,494 s each on 16 vCPUs (AMD EPYC).", "def2-TZVPD single points in PySCF, in four functionals in SMD water, and in ωB97M-V also in C-PCM and a vacuum, 5 runs (27 to 33 atoms): 726 to 1,319 s each on 8 vCPUs (AMD EPYC, Intel Xeon).", "vibrations by B3LYP-D4 in C-PCM water, in PySCF, 2 runs (30 to 33 atoms): 949 to 1,605 s each on 32 vCPUs (AMD EPYC, Intel Xeon).", "relaxation with outer waters by B3LYP-D4 in C-PCM water, in PySCF, 2 runs (66 to 69 atoms): 1,262 to 1,845 s each on 32 vCPUs (AMD EPYC).", "def2-TZVPD single points in PySCF, in three functionals in SMD water (69 atoms): 1,364 s on 60 vCPUs (Intel Xeon)."]}